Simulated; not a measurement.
{"formula": "Sm3GaO6", "space_group": "Cmc2_1", "property": "dielectric response", "method": {"name": "r²SCAN perturbation theory, at 0 K", "program": "our DFT code", "known_error": "In our tests against measurements, in r²SCAN, electronic permittivities of main-group and closed-shell compounds were typically 4% too high (65 crystals), and static ones under 20 were 4% off (85, mostly measured at room temperature); in oxides with 4f in the core, three electronic ones were within 7% and four static ones under 30 were 1 to 22% off."}, "notes": ["The indices and the reflectance, at normal incidence, hold well below the gap and above the vibrations, and the polarisability is by Clausius and Mossotti's relation. A single permittivity is a mean over directions, and the single index and the reflectance follow from the mean electronic permittivity. The principal indices are listed lowest first, and the birefringence is their spread.", "Tensors have x along a and y in the plane of a and b, and a Born tensor is that of the atom at its site's listed position, with a row for each direction of the field. An element's sites are numbered in the structure's order.", "The listed frequencies are harmonic, at Γ and transverse, with each degenerate set given once. Stability away from Γ wasn't calculated.", "The static permittivity is for a cell that keeps its shape, so it leaves out any part from a piezoelectric strain.", "The remaining notes are on the crystal's structure and ground state.", "Sm is calculated as trivalent, with its 4f electrons held in the core, so their moment and levels are left out. Its PAW file is pslibrary's, regenerated with an added f projector that was set by agreement with VASP.", "Sm's empty 4f level may really lie below the conduction band, and narrow the gap.", "The gap in r²SCAN is usually too narrow, unless a real 4f level lies inside it."], "structure": {"cell": {"a": 9.072, "b": 11.37, "c": 5.527}, "sites": [["Sm", "4a", 0, 0.1034, 0], ["Sm", "8b", 0.1928, 0.3942, 0.0454], ["Ga", "4a", 0, 0.3077, 0.5782], ["O", "4a", 0, 0.2845, 0.2488], ["O", "4a", 0, 0.4591, 0.7121], ["O", "8b", 0.1554, 0.2386, 0.7489], ["O", "8b", 0.1597, 0.0142, 0.2742]], "relaxed_in": "r²SCAN", "starting_structure": "a measured one from the Crystallography Open Database"}, "values": {"static_permittivity": 13.9, "electronic_permittivity": 3.97, "ionic_permittivity": 9.9, "refractive_index": 1.99, "principal_refractive_indices": [1.978, 1.984, 2.012], "birefringence": 0.034, "reflectance_below_the_gap": 0.11, "electronic_polarisability_Å3_per_formula_unit": 16.9, "static_permittivity_tensor": [[14.4, 0, 0], [0, 13.7, 0], [0, 0, 13.6]], "electronic_permittivity_tensor": [[3.94, 0, 0], [0, 3.91, 0], [0, 0, 4.05]], "born_charges_e": [{"site": "Sm1", "mean": 3.81, "tensor": [[3.73, 0, 0], [0, 3.74, -0.17], [0, -0.12, 3.95]]}, {"site": "Sm2", "mean": 3.9, "tensor": [[3.98, 0.35, 0.21], [0.26, 3.87, -0.03], [0.13, -0.06, 3.84]]}, {"site": "Ga", "mean": 2.67, "tensor": [[2.44, 0, 0], [0, 2.59, -0.1], [0, 0, 2.98]]}, {"site": "O1", "mean": -2.34, "tensor": [[-2.06, 0, 0], [0, -2.21, 0], [0, -0.05, -2.76]]}, {"site": "O2", "mean": -2.24, "tensor": [[-2.24, 0, 0], [0, -2.47, 0.16], [0, 0.21, -2.01]]}, {"site": "O3", "mean": -2.31, "tensor": [[-2.28, 0.27, 0.06], [0.34, -2.49, -0.26], [0.18, -0.26, -2.16]]}, {"site": "O4", "mean": -2.54, "tensor": [[-2.64, -0.08, -0.21], [-0.05, -2.21, -0.15], [-0.13, -0.12, -2.76]]}], "infrared_active_frequencies_cm-1": [100, 109, 113, 113, 126, 131, 135, 158, 161, 172, 181, 188, 193, 217, 227, 237, 240, 241, 304, 306, 312, 329, 329, 336, 341, 344, 345, 351, 394, 401, 414, 417, 440, 481, 511, 542, 554, 565, 568, 578, 605, 627, 637, 661], "permittivity_that_each_adds": [0.04, 0.03, 0.18, 0.05, 0.0, 0.0, 0.01, 1.08, 0.01, 1.06, 0.81, 0.01, 0.0, 0.1, 0.03, 0.0, 0.02, 0.0, 0.24, 1.49, 1.75, 0.24, 0.02, 0.23, 0.89, 0.15, 0.36, 0.15, 0.2, 0.22, 0.05, 0.06, 0.02, 0.0, 0.0, 0.0, 0.13, 0.0, 0.0, 0.13, 0.11, 0.0, 0.0, 0.0], "other_optical_frequencies_cm-1": [72, 117, 135, 144, 173, 234, 284, 344, 365, 378, 416, 547, 598], "highest_polar_longitudinal_frequency_cm-1": 668}, "ground_state": {"method": "r²SCAN", "program": "our DFT code", "energy_above_hull_meV_per_atom": 0, "magnetic_order_without_4f_moments": "none"}, "notes_on_the_results": {"notes": ["Of the 9.90 that the ions add to the mean permittivity, 1.75 comes from the vibration at 312 cm⁻¹ (kinetic energy 81% O and 11% Ga), 1.49 from that at 306 cm⁻¹ (83% O and 12% Ga) and 1.08 from that at 158 cm⁻¹ (42% Ga, 36% Sm and 22% O). The lowest vibration that adds 0.1 or more is at 113 cm⁻¹ (94% Sm), and adds 0.18. The polar vibrations' mean frequency, weighted by what each adds and taken over inverse squares, is 230 cm⁻¹.", "The lowest optical vibration's kinetic energy is 81% Sm and 13% Ga, and the highest one's 96% O."]}, "run_times": {"this_property": ["Our DFT code, r²SCAN DFPT Γ-point phonons, permittivity and Born charges with their ground state (20 atoms, 36 k-points, 96-point k-mesh for the field's response in a reduced basis): 6.3 min on 16 vCPUs (AMD EPYC)."]}}